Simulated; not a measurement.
{"formula": "CsAgHgTe2", "space_group": "C2/m", "property": "electric field gradients and quadrupole couplings", "method": {"name": "r²SCAN+rVV10", "program": "dft", "known_error": "These runs use's own PAW data, which differ from the ground state's."}, "notes": ["The gradients are for atoms at rest. Vzz is the tensor's principal value of largest size. A coupling is the size of eQVzz/h, for the isotope's tabulated quadrupole moment Q (Stone, IAEA, INDC(NDS)-0833, 2021). A site's number counts its element's sites in the structure's order.", "Spin–orbit coupling is left out, which can move the gradients at and beside Hg and Te. In our tests it moved some heavy elements' by next to nothing, and Bi's in Bi₂Se₃ by over half.", "We haven't compared a gradient at Hg with measurement, so the known error doesn't cover it.", "The remaining notes are on the crystal's structure and ground state.", "r²SCAN+rVV10 puts Cu's and Ag's filled d levels too high, so such a compound's gap is typically 0.6 to 1.1 eV too narrow, and can close."], "caution": "Some of these results are doubtful; see the notes after them.", "structure": {"cell": {"a": 14.312, "b": 4.659, "c": 11.027, "beta": 100.63}, "sites": [["Cs", "4i", 0.1592, 0, 0.1821], ["Ag", "4i", 0.1449, 0, 0.58], ["Hg", "4i", 0.4548, 0, 0.3042], ["Te", "4i", 0.1233, 0, 0.8299], ["Te", "4i", 0.3622, 0, 0.5606]], "relaxed_in": "r²SCAN+rVV10", "starting_structure": "a calculated one from the Alexandria database"}, "values": {"sites": {"Cs": {"Vzz_1e21_V_per_m2": 4.47, "asymmetry": 0.83, "isotope": "133Cs", "quadrupole_coupling_size_MHz": 0.371, "highest_NQR_line_MHz": 0.074}, "Ag": {"Vzz_1e21_V_per_m2": 10.4, "asymmetry": 0.06}, "Hg": {"Vzz_1e21_V_per_m2": 29.9, "asymmetry": 0.38, "Vzz_axis": "at 81° to its shortest bond (to Te)", "isotope": "201Hg", "quadrupole_coupling_size_MHz": 280, "highest_NQR_line_MHz": 143}, "Te1": {"Vzz_1e21_V_per_m2": -33.0, "asymmetry": 0.27}, "Te2": {"Vzz_1e21_V_per_m2": 30.5, "asymmetry": 0.18}}}, "ground_state": {"method": "r²SCAN+rVV10", "program": "dft", "energy_above_hull_meV_per_atom": 28, "magnetic_order": "none"}, "notes_on_the_results": {"notes": ["Where the asymmetry is near 1, Vzz's sign and axis say little."]}, "run_times": {"this_property": ["r²SCAN+rVV10 single point with electric field gradients (10 atoms, 120 k-points): 62 s on 4 vCPUs (Intel Xeon)."]}}